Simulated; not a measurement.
{"formula": "LaPt2Zn4", "space_group": "P4_2/mnm", "property": "Bader charges", "method": {"name": "r²SCAN, with Bader's analysis of the density", "program": "our DFT code", "known_error": "In our tests on over 100 crystals, our DFT code's and VASP's mean charges of an element differed by 0.01 e in the median, and by about 0.3 e at most, in perchlorates, where our DFT code's match a calculation with all the electrons."}, "notes": ["A Bader charge is not an oxidation state: in a salt it's usually smaller, and in an alloy it also counts how the atoms share the space.", "Our own script averages the atoms' charges, and gives any maximum of the density on a bond between two like atoms of a non-metal or metalloid to those atoms.", "Electrons between the atoms, as in an electride, count as an atom's unless the density has a maximum there.", "The values leave out spin–orbit coupling."], "values": {"mean_charges_e": {"La": 1.63, "Pt": -1.35, "Zn": 0.27}, "mean_basin_volumes_Å3": {"La": 20.6, "Pt": 23.9, "Zn": 13.6}}, "structure": {"cell": {"a": 7.629, "c": 4.227}, "sites": [["La", "2a", 0, 0, 0], ["Pt", "4f", 0.2792, 0.2792, 0], ["Zn", "8i", 0.1485, 0.592, 0]], "relaxed_in": "r²SCAN", "starting_structure": "a calculated one from the Alexandria database"}, "ground_state": {"method": "r²SCAN", "program": "our DFT code", "energy_above_hull_meV_per_atom": 0, "magnetic_order": "none"}, "run_times": {"this_property": ["Our DFT code, r²SCAN single point with Bader charges (14 atoms, 350 k-points): 45 s on 4 vCPUs (AMD EPYC)."]}}